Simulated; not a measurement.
{"series": "decomposition of an adsorbed fragment, as the crystal changes (reaction: GeH₃* → GeH₂* + H*; face: (001)-2×1; cover of the other sites: none; other atom's group: H; strain: that of growth on Si; at the two atoms of one dimer (Si–GeH₃ and Si–H))", "what_changes": "the crystal", "about": "These values are gathered from the members' own records, and the series may have further members that aren't given here. A pair of members is compared in the methods that have both. The methods disagree on it if two put it in opposite orders, each by more than any stated margin, and it's otherwise too close to tell if one is within that margin. Signs are counted likewise. A percentage is null where the mean size is within the margin. Agreement between methods doesn't show that they're right.", "quantities": [{"quantity": "the reaction energy, in eV", "methods_and_checks": ["Plane-wave PAW DFT on slabs in the DFT code, with no zero-point terms. A learned potential proposed the structures, r²SCAN+rVV10 converged them, and any other method is a single point on those. This sort of step missed our check against measurements. Against a barrier that we estimated from the measured lifetime of SiH₃ on Si(001) and an assumed prefactor, with zero-point terms added and the lowest of our mechanisms, r²SCAN+rVV10 was 0.34 eV too low (36% of its size). On the same structures the error was 0.34 eV (37%) in HSE06-D3(BJ), 0.53 eV (56%) in rev-vdW-DF2, 0.40 eV (43%) in RPBE. RPBE has no dispersion term, so can put a state that dispersion binds, as it does a large adsorbed molecule, far too high. The methods' agreement is therefore also counted without it."], "members": [{"member": "Si", "note": "Its own record lists a doubt.", "r²SCAN+rVV10": -1.05, "HSE06-D3(BJ)": -0.97, "rev-vdW-DF2": -0.94, "RPBE": -0.86}, {"member": "Si₀.₅Ge₀.₅", "note": "Its own record lists a doubt.", "r²SCAN+rVV10": -0.78, "HSE06-D3(BJ)": -0.64, "rev-vdW-DF2": -0.48, "RPBE": -0.42}], "agreement": {"margin": 0.03, "all methods but RPBE": {"on_each_member's_sign": {"agree": 2, "disagree": 0}, "on_each_pair's_order": {"agree": 1, "disagree": 0}}, "all methods": {"on_each_member's_sign": {"agree": 2, "disagree": 0}, "on_each_pair's_order": {"agree": 1, "disagree": 0}}, "HSE06-D3(BJ) against r²SCAN+rVV10": {"on_each_member's_sign": {"agree": 2, "disagree": 0}, "on_each_pair's_order": {"agree": 1, "disagree": 0}, "mean_difference": 0.11, "mean_absolute_difference_as_percent_of_the_mean_size": 12.0, "mean_absolute_difference_in_changes_between_members_as_percent_of_their_mean_size": 22.2}, "rev-vdW-DF2 against r²SCAN+rVV10": {"on_each_member's_sign": {"agree": 2, "disagree": 0}, "on_each_pair's_order": {"agree": 1, "disagree": 0}, "mean_difference": 0.205, "mean_absolute_difference_as_percent_of_the_mean_size": 22.4, "mean_absolute_difference_in_changes_between_members_as_percent_of_their_mean_size": 70.4}, "RPBE against r²SCAN+rVV10": {"on_each_member's_sign": {"agree": 2, "disagree": 0}, "on_each_pair's_order": {"agree": 1, "disagree": 0}, "mean_difference": 0.275, "mean_absolute_difference_as_percent_of_the_mean_size": 30.1, "mean_absolute_difference_in_changes_between_members_as_percent_of_their_mean_size": 63.0}}}]}